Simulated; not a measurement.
{"formula": "Y4Mg3Ru", "space_group": "P4/mmm", "property": "optical response and colour of a metal", "method": {"name": "r²SCAN", "program": "dft", "known_error": "In our tests on 21 metals, its reflectance near 633 nm missed the measured one by 4 percentage points in the median, but by 19 to 28 in copper, TiN and AuAl₂, and in an earlier test by 38 in VN."}, "notes": ["The spectrum is that of independent particles, without local fields or spin–orbit coupling. The free electrons' damping isn't calculated, but taken as 0.1 eV. The transitions between bands are smeared by 0.1 eV, and their lifetimes, which would smooth peaks and dips, are left out.", "A reflectance is a flat surface's at normal incidence, and the colour is that of its mirror reflection in daylight. They and ε are means over polarisations. The film is free-standing and has that mean ε, and the sunlight is AM1.5G. The sphere is far smaller than the wavelength, and a value for a range is a mean over photon energy.", "These are the figures of the magnetic order that is given, and can change much with that order. The plasma energy and colour can be far off if the moments are false.", "The lowest plasmon is taken as the first energy at which ε₁ rises through zero with an ε₂ under 2, or under 5 if that zero is sharp. The strongest peak of energy loss can lie far higher. Over 8 eV ε₁ often grazes zero, so the plasmon can be many eV wide, and another zero could have counted. Its energy hasn't been tested against measurement."], "caution": "The crystal's structure or ground state is in some doubt; see the notes after the results.", "values": {"unscreened_plasma_energy_of_free_electrons_eV": 3.31, "least_unscreened_plasma_energy_over_polarisations_eV": 3.16, "polarisation_of_plasmon_and_onset": "none, as they are those of the mean ε", "lowest_plasmon_eV": 11.6, "interband_onset_eV": null, "reflectance_percent": {"450 nm": 49, "550 nm": 50, "633 nm": 51, "650 nm": 51}, "permittivity_at_633_nm": {"ε1": -1.7, "ε2": 15}, "interband_ε2": {"0.5 eV": 64, "0.75 eV": 39, "1 eV": 28, "1.25 eV": 21, "1.5 eV": 18, "2 eV": 15, "3 eV": 11, "5 eV": 5.4}, "plasmonic_quality_−ε1/ε2_at_633_nm": 0.11, "colour_CIELAB": {"L*": 76, "a*": 1, "b*": 1, "C*": 2}, "sunlight_absorbed_by_an_opaque_piece_percent": 43, "daylight_through_a_10_nm_film_percent": 31, "width_of_hyperbolic_range_eV": 0.0, "absorption_of_a_small_sphere_in_water_um2_per_um3": {"400 to 700 nm": 20, "700 to 1350 nm": 7.2}, "mean_interband_ε2_from_800_to_2500_nm": 31}, "structure": {"cell": {"a": 3.537, "c": 16.414}, "sites": [["Y", "2g", 0, 0, 0.1312], ["Y", "2g", 0, 0, 0.4021], ["Mg", "1c", 0.5, 0.5, 0], ["Mg", "2h", 0.5, 0.5, 0.2621], ["Ru", "1d", 0.5, 0.5, 0.5]], "relaxed_in": "r²SCAN", "starting_structure": "a calculated one from the Alexandria database"}, "ground_state": {"method": "r²SCAN", "program": "dft", "energy_above_hull_meV_per_atom": 21, "magnetic_order": "ferromagnetic", "kind_of_order_is_decided_in_this_method": false}, "notes_on_the_results": {"notes": ["The free electrons' plasma energy is 3.31 eV (3.4 across c and 3.2 along c). With the transitions between bands, the lowest plasmon lies at 11.60 eV, where the mean ε₁ rises through zero and ε₂, with the free electrons' part, is 0.42.", "The mean ε₂ of the transitions between bands is already over 1 at 0.3 eV, the lowest energy that is looked at, so no onset is given. A clear window, in which it stays under 1 just above the plasmon, is looked for only where the plasmon lies under 5 eV.", "At 633 nm, depending on the polarisation, it reflects 49% across c and 57% along c, a contrast of 8 points.", "The absorption of a small sphere of it in water has no strong, clear peak between 0.5 and 5 eV, but rises to 95 μm² per μm³ by 5 eV. The sphere's plasmon needs ε₁ near −3.5 and a small ε₂.", "From 3.58 eV to 3.84 eV, ε₁ is negative for one polarisation and positive for another, and that is the widest of several such stretches. But to count as hyperbolic it has to be larger in size than ε₂ in both, and no such range is 0.05 eV wide. Within that stretch it comes nearest at 3.72 eV, where ε is −1.4 + 7.8i across c and 0.92 + 7.3i along c.", "The remaining notes are on the crystal's structure and ground state.", "The magnetic order is undecided, since the lowest states are too close to rank with confidence. DFT often gives a metal weak moments that the real one lacks, so this one's may not be real."]}, "run_times": {"this_property": ["r²SCAN single point with independent-particle optics (8 atoms, 400 k-points, 128 bands, k·p interpolation between the k-points, spin-polarised): 2.8 min on 4 vCPUs (AMD EPYC)."]}}